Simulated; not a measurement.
{"formula": "CrTiVTe4", "space_group": "Cm", "property": "orbital make-up of the electronic states", "method": {"name": "r²SCAN, with Löwdin's projections of the states", "program": "our DFT code", "known_error": "In our tests on 61 crystals, our DFT code and VASP agreed within 0.05 eV on a centre and 1 point on a share nine times in ten, but another choice of orbitals often changes a share by 10 to 60% of itself, and typically moves a centre by 0.1 eV, or by 0.3 for an early metal's d and 0.7 for a metal's p."}, "notes": ["Our DFT code projects the states on free atoms' orbitals, made orthogonal by Löwdin's method, and our own script averages over energy, so counts and shares are approximate.", "A shell's centre is the mean energy of the middle 80% of its filled states, over all its element's atoms, and its marks are the means around their 10% and 90% points. Its count includes its share of the bonds, so a formally empty shell has one too.", "Energies are from the Fermi level, and states are counted down to −17 eV. A shell may have gaps between its marks, so its centre is a mean and needn't be a level. Weight in a distant band can pull a mark far out, and the centre too.", "Densities of states are of both spins, and are converged to about 5%, except beside narrow peaks and in dips. Those at the Fermi level are averaged over about 0.1 eV, so beside a steep edge they take in its tail.", "The rest of the states lies in shells that aren't named, such as most elements' outer s, or in no orbital, as between the atoms. Most metals' empty p shells aren't projected on, so their neighbours' counts and shares take in part of that weight.", "These states are calculated without spin–orbit coupling, which would split Te 5p.", "The remaining notes are on the crystal's structure and ground state.", "r²SCAN can give a metal moments that are too large, or that the real one lacks, and can choose the wrong order."], "structure": {"cell": {"a": 14.322, "b": 4.009, "c": 7.003, "beta": 118.08}, "sites": [["Cr", "2a", 0, 0, 0], ["Ti", "2a", 0.4854, 0, 0.4496], ["V", "2a", 0.7372, 0, 0.7216], ["Te", "2a", 0.1091, 0, 0.7552], ["Te", "2a", 0.3698, 0, 0.6913], ["Te", "2a", 0.6218, 0, 0.268], ["Te", "2a", 0.8608, 0, 0.1694]], "relaxed_in": "r²SCAN", "starting_structure": "a calculated one, made by putting other elements into a structure from the Materials Project or the Crystallography Open Database and relaxing it with the learned potential PET-OMat"}, "values": {"filled_shells": {"Cr 3d": {"electrons_per_atom": 4.9, "centre_eV": -2.34, "lower_mark_eV": -4.1, "upper_mark_eV": -1.1}, "Ti 3d": {"electrons_per_atom": 2.8, "centre_eV": -1.99, "lower_mark_eV": -5.3, "upper_mark_eV": -0.2}, "V 3d": {"electrons_per_atom": 3.9, "centre_eV": -1.64, "lower_mark_eV": -3.9, "upper_mark_eV": -0.5}, "Te 5s": {"electrons_per_atom": 1.8, "centre_eV": -11.59, "lower_mark_eV": -12.4, "upper_mark_eV": -9.8}, "Te 5p": {"electrons_per_atom": 4.5, "centre_eV": -3.24, "lower_mark_eV": -5.1, "upper_mark_eV": -1.5}}, "states_at_the_fermi_level_per_eV_per_atom": 0.25, "mean_states_per_eV_per_atom_in_ranges_from_the_fermi_level": {"−1.5 to 0 eV": 0.57, "−0.3 to 0 eV": 0.46, "0 to 0.3 eV": 0.41, "0 to 1.5 eV": 0.61}, "shares_at_the_fermi_level_percent": {"Ti 3d": 49, "Te 5p": 17, "Cr 3d": 15, "V 3d": 14, "Te 5s": 2, "the rest": 4}, "states_at_the_fermi_level_per_eV_per_atom_of_its_element": {"Cr 3d": 0.27, "Ti 3d": 0.87, "V 3d": 0.24, "Te 5s": 0.008, "Te 5p": 0.073}}, "ground_state": {"method": "r²SCAN", "program": "our DFT code", "energy_above_hull_meV_per_atom": 22, "magnetic_order": "ferromagnetic"}, "notes_on_the_results": {"notes": ["Within 1.5 eV of the Fermi level the density of states, per eV and atom and averaged over about 0.1 eV, is highest (0.86) at the upper end of that range. Within 1.5 eV of the Fermi level it is lowest (0.25) at the Fermi level."]}, "run_times": {"this_property": ["Our DFT code, r²SCAN single point with density of states (7 atoms, 486 k-points, 3,179-point k-mesh for the density of states, spin-polarised): 3.1 min on 16 vCPUs (AMD EPYC)."]}}